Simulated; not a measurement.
{"formula": "SrFeRhP2", "space_group": "I-4m2", "property": "magnetic moments under pressure", "method": {"name": "r²SCAN, from cells of slightly less and more volume with the shape and atoms relaxed, at 0 K", "program": "dft", "known_error": "In our tests of r²SCAN on three strongly magnetic metals, the net moment's fall with pressure was within 12% of the measured one in two of them, but three times too small in YFe₂, and in 29 crystals whose d ln m/d ln V was 1 or more, another meta-GGA found no magnetic order in half, and typically differed by a factor of two in the rest."}, "notes": ["The remaining notes are on the crystal's structure and ground state.", "r²SCAN puts the magnetic metals Cr, Fe and Co too low in energy beside many of their compounds, so one that has been made can seem unstable, most of all where that element is among its competing phases.", "r²SCAN can give a metal moments that are too large, or that the real one lacks, and can choose the wrong order."], "values": {"log_moment_slope_with_log_volume": 1.12, "hydrostatic_bulk_modulus_GPa": 73.1}, "structure": {"cell": {"a": 3.975, "c": 11.474}, "sites": [["Sr", "2a", 0, 0, 0], ["Fe", "2c", 0, 0.5, 0.25], ["Rh", "2d", 0, 0.5, 0.75], ["P", "4e", 0, 0, 0.3514]], "relaxed_in": "r²SCAN", "starting_structure": "a calculated one from the Open Quantum Materials Database"}, "ground_state": {"method": "r²SCAN", "program": "dft", "energy_above_hull_meV_per_atom": 45, "magnetic_order": "antiferromagnetic"}, "notes_on_the_results": {"notes": ["With 2% less and more volume (steps of 0.02 in ln V), and the shape and atoms relaxed, in the same magnetic order, the pressure changes by +1.51 and −1.41 GPa, which is a bulk modulus of 73.1 GPa. Each 1% of volume changes a by 0.22% and c by 0.56%.", "The integral of the spin density's size, which is 0.58 μB per atom, changes by −2.32% when squeezed and by +2.17% when stretched, so d ln m/d ln V is 1.12."]}, "run_times": {"this_property": ["r²SCAN relaxation in a fixed cell, 8 runs (10 atoms, 560 k-points, spin-polarised): from 15 s (2 steps) to 35 s (3 steps) on 16 vCPUs (AMD EPYC), summing to 3.6 min."]}}